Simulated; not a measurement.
{"material": "amorphous La₂Si₂O₇", "defect": "Sr in place of La", "method": "These results are calculated by density functional theory, in the hybrid HSE06 unless a key names another functional. The film is modelled by 6 periodic cells, with no surface, which were chosen from 8 for a low energy, a wide gap and few dangling bonds. First the learned potential PET-MAD-S 1.6 quenched them from the melt at about 70 K/ps, with springs to keep hot anions from pairing. r²SCAN then aged each by keeping whichever of over 100 local disturbances lowered it, and r²SCAN+rVV10 relaxed it to zero stress. Plain r²SCAN then relaxed its atoms once more. Each site is a random La atom of a cell. The film only relaxes about the defect, and isn't melted or annealed with it, so an impurity that was there during growth may be bonded otherwise. Our plane-wave PAW DFT code relaxed each charge at fixed volume and spin, first in r²SCAN (500 eV) from distorted starts and from the neighbouring charges' structures, and then in HSE06 (450 eV) from the best of those, at Γ. Spin–orbit coupling and zero-point motion are left out. Charged cells have Kumagai and Oba's correction, and vertical levels that of Gake et al., both in our own code, with the film's dielectric constants from perturbation theory in r²SCAN, at Γ in one to three of its cells.", "known_error": "In our tests, mostly on vacancies, H and main-group guests in oxides and nitrides, a site's thermodynamic level in HSE06 moved by 0.05 eV in VASP at the same structures (root mean square), by 0.2 in a cell four times as large, and by 0.2 with 60% more starts, which moved a mean of six sites by 0.1. Most hardly moved, and a few by 1 eV or more. Those starts moved HSE06's vertical levels by 0.4 eV, and formation energies in both HSE06 and r²SCAN by 0.2, apart from two sites in Si₃N₄. Where we compared them, HSE06's gaps of such cells lay from about 1.5 eV under measured ones (SiO₂ and AlN) to about 1 over (Nb₂O₅), so whether a level near an edge is in a real film's gap isn't settled.", "check_against_measurements": "In HSE06, eleven vertical levels in amorphous oxides were 0.9 eV from measured absorption, photoemission and detrapping energies (root mean square), which misses our bar of 0.6, though an absorption also has the attraction that these leave out. The error in a change was 1.2 eV, against 2.1 for predicting none. HSE06's thermodynamic levels in two silicate glasses failed against redox potentials in melts: under 80% of pairs were in order, and changes were worse than predicting none. A melt compensates each charge and these cells don't, and the errors follow the defect's charge, by about 1 eV for each unit.", "definitions": "A level is the Fermi level at which two relaxed charges are equal in energy, whatever barrier lies between them. A vertical level keeps the atoms of its first charge, and has no attraction between electron and hole. Each method's edges are its own highest filled and lowest empty levels of the same cell with nothing added. They can be tail states, and they and the film's own traps can lie on the miscoordinated atoms that a fast quench leaves. U is the level at which a charge gains an electron less that at which it loses one. It is given only at sites where every carrier is on or beside the defect, and the spin on the Sr changes in both steps with no bond between anions made or broken, so its mean needn't be the difference of the mean levels. A carrier counts as spread if under about half of it lies in a sphere of 15 atoms' volume. So small a cell can't hold a shallow, hydrogen-like state. A state with no unpaired electron is spin-restricted. Each method has its own state of each charge, which is the lowest that it found, except that one with a spread carrier has to be 0.7 eV lower to count, and one with a carrier trapped elsewhere 0.5 eV. Charges that weren't tried can be lower, as the film itself can trap further carriers. A bond is any contact within 0.45 Å of the covalent radii's sum that no third atom bridges at over 80°. Formation energies have the Fermi level at the method's own valence edge, and exchange atoms with fcc Sr and double hcp La. They leave out what the glass itself gained, where undoing the defect shows a gain. If the Sr held all the change, its formal valence would be the charge plus 3. An atom's spin or share is that in its Voronoi cell.", "charges_tried": ["0", "−1"], "site": "1 of 6", "place_angstrom": [7.84, 4.84, 3.77], "bonds_of_the_La_that_was_there_in_r2scan": "O at 2.34, O at 2.39, O at 2.40, O at 2.51, O at 2.61, O at 2.66, O at 2.70, O at 2.96 Å", "the_host_cells_atoms_by_number_of_bonds_in_r2scan": {"La": {"6": 1, "7": 9, "8": 8, "9": 2}, "O": {"2": 4, "3": 41, "4": 25}, "Si": {"4": 20}}, "structure_before_relaxing_made_from_the_r2scan_host": {"lattice_angstrom": [[11.653, -0.298, -0.091], [-0.302, 11.568, 0.179], [-0.093, 0.178, 11.72]], "positions_angstrom": {"La1": [3.05, 7.36, 1.51], "La2": [6.47, 0.7, 4.07], "La3": [3.47, 11.09, 6.94], "La4": [6.36, 5.7, 11.92], "La5": [8.95, 8.42, 9.09], "La6": [4.01, 3.7, 6.88], "La7": [3.03, 3.12, 10.58], "La8": [9.63, 1.43, 6.59], "La9": [5.71, 7.01, 6.27], "La10": [9.17, 8.69, 0.76], "La11": [8.57, 8.97, 4.64], "La12": [1.83, 1.69, 4.44], "La13": [5.5, 8.92, 10.52], "La14": [0.8, 5.25, 5.15], "La15": [1.0, 9.19, 10.08], "La16": [8.25, 2.03, 0.75], "La17": [0.55, 9.43, 4.1], "La18": [9.4, 4.16, 9.6], "La19": [11.39, 0.55, 10.9], "O20": [3.84, 5.47, 2.42], "O21": [8.76, 4.33, 6.16], "O22": [4.44, 1.96, 8.68], "O23": [2.73, 4.1, 4.5], "O24": [10.22, 10.45, 3.8], "O25": [8.05, 2.73, 8.0], "O26": [0.82, 5.03, 11.79], "O27": [10.61, 6.12, 10.33], "O28": [3.31, 9.56, 11.32], "O29": [4.71, 10.83, 9.09], "O30": [1.0, 10.98, 5.93], "O31": [3.72, 4.87, 9.14], "O32": [5.69, 11.17, 6.44], "O33": [7.97, -0.02, 8.05], "O34": [0.23, 3.85, 2.39], "O35": [10.78, 2.97, 7.98], "O36": [6.52, 0.99, 10.16], "O37": [7.56, 9.22, 2.39], "O38": [1.23, 7.6, 6.42], "O39": [7.45, 6.61, 2.19], "O40": [8.63, 6.14, 8.18], "O41": [8.06, 11.12, 5.7], "O42": [10.46, 9.49, 10.63], "O43": [6.14, 7.95, 4.11], "O44": [10.28, 7.98, 2.83], "O45": [1.17, 2.32, 9.37], "O46": [5.41, 7.98, 1.34], "O47": [3.39, 6.13, 6.46], "O48": [8.51, 0.49, 2.81], "O49": [10.4, 10.99, 7.6], "O50": [1.55, 3.96, 7.16], "O51": [1.65, 11.4, 3.25], "O52": [1.45, 2.31, 0.5], "O53": [10.66, 6.03, 1.2], "O54": [1.34, 11.13, 11.65], "O55": [3.66, 11.09, 1.59], "O56": [4.09, 11.18, 4.22], "O57": [7.81, 4.11, 11.17], "O58": [0.66, 1.55, 6.87], "O59": [7.17, 2.53, 5.49], "O60": [6.12, 1.41, 1.72], "O61": [10.69, 6.03, 6.61], "O62": [3.95, 0.71, 10.83], "O63": [10.16, -0.5, 1.01], "O64": [0.85, 6.93, 3.27], "O65": [4.82, 3.41, 0.33], "O66": [7.3, 9.07, 7.2], "O67": [8.18, 6.73, 5.61], "O68": [11.04, 1.25, 2.76], "O69": [9.22, 3.16, 2.77], "O70": [10.53, 2.89, 11.73], "O71": [5.28, 4.91, 4.62], "O72": [1.35, 10.97, 8.48], "O73": [6.67, 3.88, 2.0], "O74": [4.08, 6.75, 11.0], "O75": [11.21, 8.07, 8.29], "O76": [10.62, 8.46, 5.73], "O77": [5.19, 7.18, 8.74], "O78": [3.65, 8.7, 6.68], "O79": [7.6, 7.63, 10.94], "O80": [2.58, 7.3, 8.74], "O81": [3.49, 1.66, 5.88], "O82": [9.09, 1.1, 10.24], "O83": [4.41, 2.93, 3.01], "O84": [7.55, 10.25, 10.46], "O85": [6.26, 4.59, 7.09], "O86": [11.2, 2.86, 4.73], "O87": [2.76, 9.1, 3.09], "O88": [10.27, 5.47, 3.82], "O89": [0.98, 7.61, 11.83], "Si90": [9.04, 5.86, 6.67], "Si91": [5.41, 2.85, 1.72], "Si92": [0.38, 3.47, 0.78], "Si93": [0.31, 11.45, 7.35], "Si94": [5.01, 0.74, 9.56], "Si95": [6.53, 7.95, 2.53], "Si96": [10.01, -0.03, 2.56], "Si97": [7.11, 10.66, 6.96], "Si98": [7.39, 3.51, 6.77], "Si99": [7.89, 0.19, 9.69], "Si100": [11.33, 7.54, 6.81], "Si101": [3.9, 6.44, 9.42], "Si102": [0.68, 2.85, 7.93], "Si103": [2.75, 7.46, 7.09], "Si104": [-0.1, 6.41, 11.7], "Si105": [10.93, 6.48, 2.76], "Si106": [3.11, 10.69, 3.06], "Si107": [4.08, 4.46, 3.64], "Si108": [2.93, 11.05, 11.85], "Si109": [10.71, 2.8, 3.18], "Sr110": [7.84, 4.84, 3.77]}}, "gap_in_hse06_ev": 6.17, "gap_in_r2scan_ev": 4.92, "levels": [{"charges": "0/−1", "above_valence_edge_in_hse06_ev": 0.94, "below_conduction_edge_in_hse06_ev": 5.22, "above_valence_edge_in_r2scan_ev": 0.33, "notes_on_hse06": ["Here the spin changes on the atoms beside the Sr, and hardly on the Sr itself."]}], "vertical_levels": [{"from_charge": "0", "to_charge": "−1", "above_valence_edge_in_hse06_ev": 2.7, "below_conduction_edge_in_hse06_ev": 3.46}], "states_in_hse06": [{"charge": "0", "unpaired_electrons": 1, "carriers": "on or beside the defect", "lowest_of_the_charges_tried_at_fermi_levels": "below 0.94 eV", "formation_energy_in_r2scan_ev": 3.82, "bonds_of_the_added_Sr": "O at 2.38, O at 2.41, O at 2.46, O at 2.50, O at 2.57, O at 2.70, O at 2.84 Å", "atoms_with_most_spin": [{"atom": "O71", "spin": 0.7, "from_the_added_atom_angstrom": 2.8, "bonds": "Si at 1.68, La at 2.68, Sr at 2.84 Å"}, {"atom": "O20", "spin": 0.17, "from_the_added_atom_angstrom": 4.3, "bonds": "Si at 1.58, La at 2.31 Å"}, {"atom": "O85", "spin": 0.13, "from_the_added_atom_angstrom": 3.6, "bonds": "Si at 1.62, La at 2.42, La at 2.66 Å"}], "other_minima": [{"uncorrected_energy_over_this_in_hse06_ev": 0.11, "unpaired_electrons": 1, "carriers": "some trapped elsewhere in the film"}, {"uncorrected_energy_over_this_in_hse06_ev": 0.19, "unpaired_electrons": 1}], "unpaired_electrons_tried_in_either_method": [1], "starts": {"HSE06": 3, "r²SCAN": 8}, "largest_force_ev_per_angstrom": 0.022, "relaxed_positions_of_atoms_that_moved_over_0.15_angstrom": {"La6": [3.88, 3.66, 7.05], "O25": [7.95, 2.84, 7.96], "O39": [7.5, 6.76, 2.11], "O59": [7.3, 2.36, 5.45], "O71": [5.3, 5.16, 4.48], "O85": [6.12, 4.5, 6.69], "O88": [10.46, 5.5, 3.8], "O89": [1.08, 7.53, 11.74], "Si98": [7.38, 3.48, 6.61], "Sr110": [8.02, 4.95, 3.69]}}, {"charge": "−1", "unpaired_electrons": 0, "lowest_of_the_charges_tried_at_fermi_levels": "above 0.94 eV", "formation_energy_in_r2scan_ev": 4.15, "correction_included_in_hse06_ev": 0.2, "bonds_of_the_added_Sr": "O at 2.39, O at 2.43, O at 2.49, O at 2.54, O at 2.61, O at 2.69, O at 2.93 Å", "unpaired_electrons_tried_in_either_method": [0], "starts": {"HSE06": 1, "r²SCAN": 8}, "largest_force_ev_per_angstrom": 0.052, "relaxed_positions_of_atoms_that_moved_over_0.15_angstrom": {"O39": [7.51, 6.71, 2.06], "O71": [5.16, 4.95, 4.73]}}]}